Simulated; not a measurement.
{"formula": "ReAlGe", "space_group": "I4mm", "property": "lattice thermal conductivity", "of": {"temperature_K": 600}, "method": {"name": "the phonons' Boltzmann equation with three-phonon, four-phonon and isotope scattering, and wave-like tunnelling between branches, on forces from r²SCAN", "program": "The DFT code, phono3py 4.13 and FourPhonon 1.3, with our own scripts for the force constants", "known_error": "In our test of r²SCAN near 300 K on 44 crystals that are bonded in three dimensions, it lay typically 13% above single crystals' measured values and 50% above polycrystals', and one in ten was off by a factor of 2."}, "notes": ["The crystal is taken as perfectly ordered, and any mixing of its elements on one kind of site, as in a solid solution, would usually lower the conductivity, and greatly if their masses differ widely.", "The conductivity is a mean over directions, for the perfect lattice as it is at 0 K, whether or not that survives to this temperature.", "The force constants were fitted to the forces in 114 randomly displaced supercells, without the long-range forces of Born charges, for which the crystal's gap in r²SCAN is too narrow.", "The strongest bonds set the cubic forces' share, which says little of a loosely held atom.", "The carriers' medians are weighted by the heat that each mode carries, and that of the free path needn't be the product of the other two. These medians follow whichever modes still carry the heat, so more scattering can raise them.", "Branches are counted from the lowest at each wavevector.", "The phonons' mesh has 6,174 wavevectors, and a listed mode's share of the heat is that of all its equivalent wavevectors together. The modes nearest Γ also stand for the longer waves that the mesh misses, so their shares, and those of the lowest frequencies, depend on the mesh.", "Tunnelling between branches is in the conductivity, and is left out of the shares of the heat and of the medians.", "The grains' walls are taken to scatter every phonon. The values by axis within one grain include tunnelling.", "Wavevectors q are in the reciprocal axes of the conventional cell.", "The values leave out spin–orbit coupling.", "The remaining notes are on the crystal's structure and ground state.", "In an intermetallic compound, boride, carbide or silicide of a transition metal, the gap in r²SCAN can be too wide as well as too narrow.", "With spin–orbit coupling a gap in r²SCAN is usually too narrow, so it needn't be nearer the real one than the gap without."], "structure": {"cell": {"a": 3.24, "c": 8.127}, "sites": [["Re", "2a", 0, 0, 0], ["Al", "2a", 0, 0, 0.3321], ["Ge", "2a", 0, 0, 0.6585]], "relaxed_in": "r²SCAN", "starting_structure": "a calculated one from the Materials Project"}, "values": {"conductivity_W_per_m_K": 9.6, "conductivity_by_axis_W_per_m_K": {"a": 10, "b": 10, "c": 8.5}, "isotopically_pure_conductivity_W_per_m_K": 9.8, "conductivity_in_100_nm_grains_W_per_m_K": 7.2, "conductivity_by_axis_within_one_100_nm_grain_W_per_m_K": {"a": 7.5, "b": 7.5, "c": 6.4}, "frequency_below_which_heat_is_carried_in_100_nm_grains_cm-1": {"50%": 112, "90%": 173}, "percent_of_heat_by_the_lowest_three_branches_in_100_nm_grains": 90, "lattice_thermal_diffusivity_mm2_per_s": 3.4, "isochoric_heat_capacity_MJ_per_m3_K": 2.83, "heat_carriers": {"median_free_path_nm": 26, "median_speed_km_per_s": 3.0, "median_lifetime_ps": 8.6, "percent_of_heat_capacity_that_carries_half_the_heat": 2.9}, "frequency_below_which_heat_is_carried_cm-1": {"50%": 105, "90%": 157}, "percent_of_heat_by_frequency_cm-1": {"0 to 25": 3, "25 to 50": 11, "50 to 75": 12, "75 to 100": 21, "100 to 125": 23, "125 to 150": 17, "150 to 175": 5, "175 to 200": 2, "200 to 225": 1, "over 225": 5}, "percent_of_heat_by_branch": {"1": 35, "2": 27, "3": 30, "4": 1, "5": 1, "6": 2, "7 to 9": 3}, "modes_that_carry_the_most_heat": [{"branch": 3, "at": "q = (1/21, 0, 0)", "equivalent_wavevectors": 4, "frequency_cm-1": 30, "speed_km_per_s": 6.0, "lifetime_ps": 77, "percent_of_heat": 3.1}, {"branch": 3, "at": "q = (2/21, 1/21, 1/7)", "equivalent_wavevectors": 16, "frequency_cm-1": 77, "speed_km_per_s": 5.6, "lifetime_ps": 14, "percent_of_heat": 1.4}, {"branch": 2, "at": "q = (1/21, 0, 0)", "equivalent_wavevectors": 4, "frequency_cm-1": 20, "speed_km_per_s": 4.0, "lifetime_ps": 70, "percent_of_heat": 1.3}, {"branch": 3, "at": "q = (1/21, 0, 1/7)", "equivalent_wavevectors": 8, "frequency_cm-1": 48, "speed_km_per_s": 6.0, "lifetime_ps": 16, "percent_of_heat": 1.2}, {"branch": 1, "at": "q = (1/21, 1/21, 0)", "equivalent_wavevectors": 4, "frequency_cm-1": 23, "speed_km_per_s": 3.3, "lifetime_ps": 87, "percent_of_heat": 0.9}, {"branch": 3, "at": "q = (2/21, 0, 1/7)", "equivalent_wavevectors": 8, "frequency_cm-1": 70, "speed_km_per_s": 5.7, "lifetime_ps": 17, "percent_of_heat": 0.9}, {"branch": 3, "at": "q = (2/21, 0, 0)", "equivalent_wavevectors": 4, "frequency_cm-1": 58, "speed_km_per_s": 5.6, "lifetime_ps": 31, "percent_of_heat": 0.8}, {"branch": 3, "at": "q = (1/21, 1/21, 1/7)", "equivalent_wavevectors": 8, "frequency_cm-1": 58, "speed_km_per_s": 6.0, "lifetime_ps": 11, "percent_of_heat": 0.8}], "heat_capacity_weighted_anharmonic_linewidth_percent_of_frequency": 1.3, "cubic_forces_at_classical_thermal_displacements_percent_of_harmonic": 16, "four_phonon_percent_of_heat_carrying_phonons_scattering": 9, "tunnelling_percent_of_conductivity": 1}, "ground_state": {"method": "r²SCAN", "program": "dft", "energy_above_hull_meV_per_atom": 0, "magnetic_order": "none"}, "notes_on_the_results": {"notes": ["The conductivity would be 12% higher without four-phonon scattering, and 1% lower in the relaxation-time approximation.", "Our own correction for the longest sound waves, which phono3py's mesh samples poorly, gives 5% of the conductivity.", "By the fitted force constants, the lowest optical mode at Γ is 187 cm⁻¹, moving the atoms mostly perpendicular to c, with 65% of its kinetic energy on Ge and 32% on Re; and the lowest mode of the waves that double the cell, at the zone-boundary point q = (0, 0, 1), is 128 cm⁻¹, moving the atoms mostly perpendicular to c, with 91% of its kinetic energy on Re. A mode can be low because its atoms are heavy, so these shares needn't show which atom is held most loosely.", "A separate calculation of its harmonic spectrum, by frozen waves, found no imaginary mode at its own wavevectors."]}, "run_times": {"this_property": ["Drawing of randomly displaced supercells: 1 s on 4 vCPUs (AMD EPYC).", "r²SCAN single point, 118 runs: from 7 s (18 atoms, 72 k-points) to 71 s (30 atoms, 120 k-points) on 16 vCPUs (Intel Xeon), summing to 36 min.", "phono3py and FourPhonon, phonon Boltzmann transport with three-phonon scattering and randomly sampled four-phonon processes, after a fit of force constants to given forces (3 atoms, 6,174 three-phonon q-points): 6.5 min on 16 vCPUs (Intel Xeon).", "Together these used 11 vCPU-hours."]}}